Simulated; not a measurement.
{"formula": "HoCoO3", "space_group": "Pnma", "property": "Bader charges", "method": {"name": "r²SCAN+U (U = 2.3 eV on Co), with Bader's analysis of the density", "program": "our DFT code", "known_error": "In our tests on ten compounds of lanthanides with 4f in the core, our DFT code's charge on the lanthanide was 0.03 to 0.08 e higher than VASP's, and no other element's differed by more."}, "notes": ["A Bader charge is not an oxidation state: in a salt it's usually smaller, and in an alloy it also counts how the atoms share the space.", "Our own script averages the atoms' charges, and gives any maximum of the density on a bond between two like atoms of a non-metal or metalloid to those atoms.", "The remaining notes are on the crystal's structure and ground state.", "Ho is calculated as trivalent, with its 4f electrons held in the core, so their moment and levels are left out. Its PAW file is pslibrary's, regenerated with an added f projector that was set by agreement with VASP.", "In a compound of low-spin Fe, Co or Ni without moments, the gap in r²SCAN+U can be too wide as well as too narrow."], "caution": "The crystal's structure or ground state is in some doubt; see the notes after the results.", "values": {"mean_charges_e": {"Ho": 2.21, "Co": 1.5, "O": -1.23}, "mean_basin_volumes_Å3": {"Ho": 12.0, "Co": 7.1, "O": 10.5}}, "structure": {"cell": {"a": 5.403, "b": 7.334, "c": 5.105}, "sites": [["Ho", "4c", 0.0714, 0.25, 0.4805], ["Co", "4a", 0, 0, 0], ["O", "4c", 0.4725, 0.25, 0.6], ["O", "8d", 0.1991, 0.5503, 0.6935]], "relaxed_in": "r²SCAN+U (U = 2.3 eV on Co)", "starting_structure": "a measured one from the Crystallography Open Database"}, "ground_state": {"method": "r²SCAN+U", "program": "our DFT code", "energy_above_hull_meV_per_atom": 0, "magnetic_order_without_4f_moments": "none"}, "notes_on_the_results": {"notes": ["The remaining notes are on the crystal's structure and ground state.", "Learned potentials relaxed some other structures of this formula and put them higher, and DFT didn't calculate them, so one may still be lower."]}, "run_times": {"this_property": ["Our DFT code, r²SCAN+U single point with Bader charges (20 atoms, 200 k-points): 60 s on 4 vCPUs (AMD EPYC)."]}}